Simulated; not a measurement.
{"formula": "WMo2Cr3", "space_group": "Cmmm", "property": "plasma frequency and Fermi velocity", "method": {"name": "r²SCAN", "program": "The DFT code and BoltzTraP2 26.3.1", "known_error": "In our tests on 28 metals, its plasma frequencies missed the measured ones by 13% in the median and were mostly too high, most of all in the magnets Fe and FeSn, at 1.7 and 2.6 times the measured."}, "notes": ["BoltzTraP2 interpolated the bands from 2830 irreducible k-points. The sums over the Fermi surface are at 300 K, without spin–orbit coupling. The plasma frequency is Drude's, unscreened. All electrons are taken to have one mean free path λ, which isn't calculated. Correlations that make electrons heavier are left out.", "These are the figures of the magnetic order that is given, and can change much with that order.", "The remaining notes are on the crystal's structure and ground state.", "r²SCAN puts the magnetic metals Cr, Fe and Co too low in energy beside many of their compounds, so one that has been made can seem unstable, most of all where that element is among its competing phases."], "caution": "The crystal's structure or ground state is in some doubt; see the notes after the results.", "structure": {"cell": {"a": 4.258, "b": 12.772, "c": 3.009}, "sites": [["W", "2a", 0, 0, 0], ["Mo", "4i", 0, 0.3335, 0], ["Cr", "2c", 0.5, 0, 0.5], ["Cr", "4j", 0, 0.1669, 0.5]], "relaxed_in": "r²SCAN", "starting_structure": "a calculated one from the Alexandria database"}, "values": {"plasma_frequency_eV": 6.06, "rms_fermi_velocity_1e5_m_per_s": 6.5, "resistivity_times_mean_free_path_1e-16_ohm_m2": 9.23, "lowest_plasma_frequency_eV": 5.81, "highest_plasma_frequency_eV": 6.21, "resistivity_times_mean_free_path_along_best_axis_1e-16_ohm_m2": 8.71, "resistivity_times_mean_free_path_along_worst_axis_1e-16_ohm_m2": 10.2, "spin_polarisation_of_current_percent": -25}, "ground_state": {"method": "r²SCAN", "program": "dft", "energy_above_hull_meV_per_atom": 171, "magnetic_order": "ferrimagnetic"}, "notes_on_the_results": {"notes": ["The plasma frequency is 6.21 eV along a, 6.17 along c and 5.81 along b, with a root mean square of 6.06.", "The resistivity times λ is 8.71 × 10⁻¹⁶ Ω m² along a, 8.93 along c and 10.2 along b, with a harmonic mean of 9.23.", "The mean plasma frequency is 3.71 eV for the majority spin and 4.79 eV for the minority spin, which add in squares. In these sums the two spins have 0.20 and 0.25 states per eV and atom, with root-mean-square velocities of 5.95 and 6.90 × 10⁵ m/s. With one relaxation time, the current's spin polarisation is 25%, in favour of the minority spin.", "The remaining notes are on the crystal's structure and ground state.", "DFT often gives a metal weak moments that the real one lacks, so this one's may not be real."]}, "run_times": {"this_property": ["r²SCAN single point with band energies, 11 runs (6 atoms, 1,080 k-points, spin-polarised): from 13 s (bands at 497 k-points) to 21 s (bands at 707 k-points) on 16 vCPUs (AMD EPYC), summing to 3.0 min.", "BoltzTraP2, band interpolation and Boltzmann transport, 4 runs (6 atoms, 21 bands): from 16 s (399 irreducible k-points) to 83 s (2,830 irreducible k-points) on 4 vCPUs (AMD EPYC), summing to 2.6 min.", "Together these used 58 vCPU-minutes."]}}